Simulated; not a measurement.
{"formula": "LaAg2BiS4", "space_group": "P2/m", "property": "band gap", "method": {"name": "HSE06, without phonons or spin–orbit coupling, but for the values that name the coupling", "program": "dft", "known_error": "In our tests on 56 compounds of Tl, Pb or Bi, HSE06 without spin–orbit coupling missed the measured gap by 0.5 eV on average, and was usually too wide."}, "notes": ["The change that spin–orbit coupling makes to the gap is from HSE06 made self-consistent with it.", "In our tests on 16 gaps under 4 eV, HSE06 with the coupling was 0.2 eV narrower than measured on average, and it can be 1 eV narrower in an ionic crystal.", "Coordinates of k are in the reciprocal axes of the conventional cell."], "structure": {"cell": {"a": 6.639, "b": 4.141, "c": 7.183, "beta": 112.1}, "sites": [["Ag", "1a", 0, 0, 0], ["Ag", "1f", 0, 0.5, 0.5], ["La", "1e", 0.5, 0.5, 0], ["Bi", "1g", 0.5, 0, 0.5], ["S", "2m", 0.2467, 0, 0.7399], ["S", "2n", 0.2418, 0.5, 0.2483]], "relaxed_in": "r²SCAN", "starting_structure": "a calculated one from the Alexandria database"}, "values": {"band_gap_eV": 1.29, "gap_type": "indirect", "valence_top_at": "zone-boundary point k = (0, 0.5, 0)", "conduction_bottom_at": "zone-boundary point k = (0.5, 0, 0)", "least_direct_gap_eV": 1.81, "least_direct_gap_at": "zone-boundary point k = (0, 0, 0.5)", "band_gap_with_spin_orbit_eV": 1.04, "least_direct_gap_with_spin_orbit_eV": 1.56}, "ground_state": {"method": "r²SCAN", "program": "dft", "energy_above_hull_meV_per_atom": 59, "band_gap_eV": 0.95, "band_gap_with_spin_orbit_eV": 0.74, "magnetic_order": "none"}, "run_times": {"this_property": ["HSE06 single point with band energies, 2 runs (8 atoms): 7 s (24 k-points, bands at 1 k-point) and 25 s (96 k-points, bands at 8 k-points) on 16 vCPUs (AMD EPYC).", "HSE06+SOC single point with band energies (8 atoms, 24 k-points, bands at 1 k-point): 44 s on 16 vCPUs (AMD EPYC).", "Together these used 20 vCPU-minutes."]}}